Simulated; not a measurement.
{"material": "amorphous Ta₆₉Zr₃₁ oxide", "nominal_atomic_percent": {"O": 70.1, "Ta": 20.63, "Zr": 9.27}, "how_its_cells_were_made": "The learned potential PET-MAD-S 1.6 cooled 6 melts of about 97 atoms (starting temperature 4100 to 4500 K) at 91 to 99 K/ps, with its pressure corrected to DFT's, to 45% of their starting temperature, and then to 300 K in a few ps. VASP, in r²SCAN+rVV10 without spin, then relaxed each glass's atoms and volume at 0 K. Springs kept the hot anions from pairing. So fast a quench leaves more disorder than a real glass has, and the composition may really crystallise or unmix.", "cell": "Number 1 of 6. One cell's values scatter about the glass's.", "atoms_in_the_cell": {"O": 68, "Ta": 20, "Zr": 9}, "structure": {"method": "A learned potential's quench, last relaxed in r²SCAN+rVV10 by our DFT code.", "cubic_cell_side_angstrom": 10.995, "positions_angstrom": {"O": [[7.06, 10.14, 6.58], [9.9, 1.4, 1.91], [10.42, 7.05, 1.1], [2.41, 0.16, 4.78], [7.67, 0.79, 8.68], [3.56, 5.71, 10.51], [7.0, 8.16, 10.3], [1.45, 7.5, 10.69], [5.49, 3.07, 2.88], [6.83, 8.26, 3.98], [5.12, 1.33, 7.87], [10.74, 7.79, 7.12], [4.39, 4.91, 6.05], [9.25, 9.73, 7.99], [6.26, 10.88, 4.37], [3.33, 9.12, 3.22], [10.05, 5.41, 8.13], [7.23, 1.94, 6.14], [4.35, 10.24, 6.53], [1.73, 3.41, 8.71], [0.01, 9.43, 9.9], [0.84, 4.5, 6.62], [9.38, 0.38, 5.5], [2.16, 8.77, 8.29], [8.74, 2.76, 3.95], [2.33, 6.05, 8.01], [9.4, 0.63, 10.67], [8.6, 10.73, 3.2], [9.62, 9.46, 1.17], [2.65, 2.67, 6.28], [3.55, 2.87, 0.21], [5.43, 9.97, 1.98], [7.15, 1.51, 1.92], [1.87, 8.75, 5.72], [10.13, 2.16, 9.07], [1.67, 10.21, 0.96], [6.03, 2.69, 10.12], [7.05, 10.69, 0.05], [8.58, 6.08, 10.4], [9.47, 8.13, 4.47], [5.69, 9.92, 9.11], [6.06, 5.66, 9.6], [4.41, 7.48, 8.08], [0.23, 10.66, 3.59], [0.71, 6.41, 4.76], [4.69, 6.01, 3.24], [3.1, 3.73, 3.79], [6.82, 4.41, 4.41], [9.24, 5.33, 5.45], [8.84, 3.43, 0.81], [4.65, 1.68, 4.9], [7.15, 4.47, 7.1], [0.85, 8.31, 2.68], [4.54, 0.3, 10.86], [5.76, 7.58, 1.28], [7.98, 5.66, 1.79], [10.34, 4.97, 2.5], [10.77, 4.19, 10.41], [5.93, 4.68, 0.88], [7.09, 7.36, 7.4], [4.34, 4.15, 8.51], [0.31, 0.13, 7.5], [4.44, 7.74, 5.33], [9.67, 2.93, 6.82], [3.94, 8.51, 10.55], [0.64, 2.18, 4.23], [3.34, 1.23, 2.59], [1.04, 1.9, 0.37]], "Ta": [[10.72, 6.08, 6.33], [2.91, 7.2, 9.58], [0.41, 8.83, 0.71], [8.13, 3.67, 5.74], [1.74, 9.53, 4.03], [0.29, 9.36, 8.08], [5.76, 0.67, 6.14], [10.27, 2.26, 0.07], [5.98, 0.93, 9.48], [2.81, 4.28, 7.39], [10.88, 3.78, 8.3], [4.7, 4.08, 10.5], [8.52, 0.01, 1.24], [10.07, 1.13, 3.86], [2.53, 2.02, 4.55], [4.78, 4.46, 4.16], [9.75, 5.29, 0.72], [5.53, 9.31, 0.13], [6.89, 6.32, 0.23], [3.59, 8.6, 6.7]], "Zr": [[7.38, 9.02, 8.36], [5.06, 8.05, 3.26], [2.78, 0.96, 0.73], [9.32, 0.83, 7.51], [5.42, 0.93, 2.9], [5.82, 5.85, 7.61], [8.06, 9.54, 4.76], [7.44, 3.56, 2.44], [10.47, 6.88, 3.28]]}}, "density": {"method": "The volume that VASP's r²SCAN+rVV10 gave after the learned potential's quench.", "known_error": "It was 4% from the measured density (root mean square) in 45 oxide glasses and dense films.", "g_per_cm3": 6.91}, "thermal_conductivity": {"method": "Calculated by the harmonic theory of Allen and Feldman, in r²SCAN+rVV10 without spin, by our plane-wave PAW DFT code. That relaxed the cell's atoms again at its volume, to 0.003 eV/Å, and found its force constants by perturbation theory, at 500 eV and Γ. They were interpolated to 4×4×4 wavevectors, with the long-ranged forces of the Born charges. A mode's diffusivity sums its couplings to the others by the heat flux, and we gave that sum's delta function a Gaussian's standard deviation of 1.1 meV, which is four spacings of the lower half of the modes. The modes have Bose–Einstein statistics, and the structure is frozen at every temperature. Anharmonicity, the long free paths of sound waves, any electrons' heat and a film's interfaces are left out.", "known_error": "It usually reads low, and it failed its check on films. For about 55 bulk oxide glasses at room temperature, it gave a median 0.8 of the measured value, and 0.65 to 1.1 for eight in ten. About a quarter of those were measured as diffusivities, which we multiplied by our own heat capacities. For 19 oxide and nitride films the median was 0.8 too, but that range was 0.5 to 1.6, and it predicted the changes between one laboratory's films no better than assuming none. In–Zn and In–Ga–Zn oxides read 0.45 to 0.75, and no oxide of Hf or Zr could be checked. Other temperatures are nearly unchecked, and the cold values can be much lower still, as Si₃N₄'s was at 100 K.", "at_300_k_w_per_m_k": 0.765, "along_x_y_and_z_at_300_k_w_per_m_k": [0.736, 0.804, 0.755], "by_temperature_w_per_m_k": {"100 K": 0.395, "150 K": 0.536, "200 K": 0.637, "250 K": 0.711, "300 K": 0.765, "400 K": 0.836, "500 K": 0.877, "600 K": 0.902}}, "dielectric_response": {"method": "Perturbation theory in r²SCAN+rVV10 by our DFT code, on a shifted 2×2×2 mesh, with the ions' part from the harmonic modes at Γ. One soft mode can dominate that part in a cell.", "known_error": "These weren't themselves checked against measurements. In 356 oxide cells both constants were a median 2% above those of a method in VASP, whose static constant erred by about 25% against measured oxides. That one was 1.6 to 1.8 times too high for five of nine films with much La or Zr, and only 0.4 to 0.6 of the four highest measured constants, those of Nb₂O₅, SrTa₂O₆, LaLuO₃ and a bismuth borate.", "electronic_dielectric_constant": 4.37, "static_dielectric_constant": 21.5, "mean_born_charges_e": {"O": -2.55, "Ta": 6.25, "Zr": 5.37}}, "run_times": ["r²SCAN+rVV10 relaxation, perturbation theory with a field and Allen–Feldman sums in our DFT code (97 atoms): 544 s on 16 vCPUs (AMD EPYC)."]}